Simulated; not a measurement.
{"formula": "Sb2CNH3F14", "space_group": "P2_1/m", "property": "orbital make-up of the electronic states", "method": {"name": "r²SCAN+rVV10, with Löwdin's projections of the states", "program": "our DFT code", "known_error": "In our tests on 61 crystals, our DFT code and VASP agreed within 0.05 eV on a centre and 1 point on a share nine times in ten, but another choice of orbitals often changes a share by 10 to 60% of itself, and typically moves a centre by 0.1 eV, or by 0.3 for an early metal's d and 0.7 for a metal's p."}, "notes": ["Our DFT code projects the states on free atoms' orbitals, made orthogonal by Löwdin's method, and our own script averages over energy, so counts and shares are approximate.", "A shell's centre is the mean energy of the middle 80% of its filled states, over all its element's atoms, and its marks are the means around their 10% and 90% points. Its count includes its share of the bonds, so a formally empty shell has one too.", "What a shell has below the lowest energy that is counted, as in the 2s bands of N, O and F, is left out, so its count can be short.", "Energies are from the valence-band top, and states are counted down to −12 eV, or −17 for Sb 5s. A shell may have gaps between its marks, so its centre is a mean and needn't be a level. Weight in a distant band can pull a mark far out, and the centre too.", "The shares of the highest filled and the lowest empty state are means over any states that are degenerate with them. Those within 0.3 eV can differ, since a flatter band nearby can outweigh that state.", "The rest of the states lies in shells that aren't named, such as most elements' outer s, or in no orbital, as between the atoms.", "These states are calculated without spin–orbit coupling, which would split Sb 5p.", "The remaining notes are on the crystal's structure and ground state.", "In a crystal of molecules, the gap in r²SCAN+rVV10 was typically 35 to 45% narrower than by G₀W₀ in our tests."], "structure": {"cell": {"a": 7.408, "b": 7.47, "c": 9.414, "beta": 100.59}, "sites": [["Sb", "2e", -0.0039, 0.25, 0.3406], ["Sb", "2e", 0.2516, 0.25, 0.0194], ["C", "2e", 0.5422, 0.25, 0.614], ["N", "2e", 0.7099, 0.25, 0.7267], ["H", "2e", 0.6747, 0.25, 0.8273], ["H", "4f", 0.2136, 0.6376, 0.2852], ["F", "2e", 0.0393, 0.25, 0.1331], ["F", "2e", 0.0597, 0.25, 0.859], ["F", "2e", 0.4158, 0.25, 0.1952], ["F", "2e", 0.4367, 0.25, 0.9078], ["F", "2e", 0.5906, 0.25, 0.4858], ["F", "2e", 0.9787, 0.25, 0.5362], ["F", "4f", 0.1769, 0.5711, 0.7159], ["F", "4f", 0.1833, 0.074, 0.3689], ["F", "4f", 0.235, -0.0006, 0.0323], ["F", "4f", 0.4465, 0.105, 0.6294]], "relaxed_in": "r²SCAN+rVV10", "starting_structure": "a calculated one from the Materials Project"}, "values": {"filled_shells": {"Sb 5s": {"electrons_per_atom": 0.6, "centre_eV": -6.79, "lower_mark_eV": -7.4, "upper_mark_eV": -5.6}, "Sb 5p": {"electrons_per_atom": 0.8, "centre_eV": -3.43, "lower_mark_eV": -4.8, "upper_mark_eV": -1.8}, "C 2p": {"electrons_per_atom": 1.2, "centre_eV": -6.69, "lower_mark_eV": -7.0, "upper_mark_eV": -5.4}, "N 2p": {"electrons_per_atom": 4.1, "centre_eV": -5.32, "lower_mark_eV": -7.6, "upper_mark_eV": -1.6}, "H 1s": {"electrons_per_atom": 0.4, "centre_eV": -5.65, "lower_mark_eV": -7.9, "upper_mark_eV": -3.7}, "F 2p": {"electrons_per_atom": 5.5, "centre_eV": -1.65, "lower_mark_eV": -4.9, "upper_mark_eV": -0.4}}, "shares_within_0.3_eV_of_the_valence_band_top_percent": {"F 2p": 99}, "shares_within_0.3_eV_of_the_conduction_band_bottom_percent": {"Sb 5s": 51, "F 2p": 34, "H 1s": 3, "Sb 5p": 2, "the rest": 9}, "shares_of_the_highest_filled_state_percent": {"F 2p": 100}, "shares_of_the_lowest_empty_state_percent": {"Sb 5s": 52, "F 2p": 32, "H 1s": 4, "Sb 5p": 1, "the rest": 11}}, "ground_state": {"method": "r²SCAN+rVV10", "program": "our DFT code", "energy_above_hull_meV_per_atom": 18, "magnetic_order": "none"}, "run_times": {"this_property": ["Our DFT code, r²SCAN+rVV10 single point with density of states (42 atoms, 48 k-points, 384-point k-mesh for the density of states): 2.6 min on 16 vCPUs (Intel Xeon)."]}}